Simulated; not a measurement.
{"formula": "LiLuCl4", "space_group": "P2/c", "property": "electric field gradients and quadrupole couplings", "method": {"name": "r²SCAN+rVV10", "program": "dft", "known_error": "In our tests on 74 crystals, 83 quadrupole couplings of various elements lay typically 10% from the measured ones, and within 25% four times in five, though small ones can be far off."}, "notes": ["The gradients are for atoms at rest. Vzz is the tensor's principal value of largest size. A coupling is the size of eQVzz/h, for the isotope's tabulated quadrupole moment Q (Stone, IAEA, INDC(NDS)-0833, 2021). A site's number counts its element's sites in the structure's order.", "Spin–orbit coupling is left out, which can move the gradients at and beside Lu. In our tests it moved some heavy elements' by next to nothing, and Bi's in Bi₂Se₃ by over half.", "The remaining notes are on the crystal's structure and ground state.", "The gap of a halide in r²SCAN+rVV10 is typically 25 to 35% too narrow, by our tests."], "caution": "The crystal's structure or ground state is in some doubt; see the notes after the results.", "structure": {"cell": {"a": 5.931, "b": 7.297, "c": 6.428, "beta": 91.3}, "sites": [["Li", "2e", 0, 0.1175, 0.25], ["Lu", "2f", 0.5, 0.658, 0.25], ["Cl", "4g", 0.2373, 0.1163, 0.5759], ["Cl", "4g", 0.2595, 0.387, 0.0783]], "relaxed_in": "r²SCAN+rVV10", "starting_structure": "a calculated one, made by putting other elements into a structure from the Materials Project or the Crystallography Open Database and relaxing it with the learned potential PET-OMat"}, "values": {"sites": {"Li": {"Vzz_1e21_V_per_m2": -0.042, "asymmetry": 0.31, "isotope": "7Li", "quadrupole_coupling_size_MHz": 0.04, "highest_NQR_line_MHz": 0.021}, "Lu": {"Vzz_1e21_V_per_m2": -4.18, "asymmetry": 0.48, "isotope": "175Lu", "quadrupole_coupling_size_MHz": 353, "highest_NQR_line_MHz": 73.9}, "Cl1": {"Vzz_1e21_V_per_m2": 5.26, "asymmetry": 0.74, "Vzz_axis": "towards a neighbouring Lu", "isotope": "35Cl", "quadrupole_coupling_size_MHz": 10.4, "highest_NQR_line_MHz": 5.65}, "Cl2": {"Vzz_1e21_V_per_m2": -6.39, "asymmetry": 0.04, "Vzz_axis": "at 85° to its shortest bond (to Lu)", "isotope": "35Cl", "quadrupole_coupling_size_MHz": 12.6, "highest_NQR_line_MHz": 6.32}}}, "ground_state": {"method": "r²SCAN+rVV10", "program": "dft", "energy_above_hull_meV_per_atom": 5, "magnetic_order": "none"}, "notes_on_the_results": {"notes": ["By Löwdin's projections, Cl1's p orbital along the axis of Vzz holds 1.80 electrons, and the two across it 1.89 each on average; Cl2's p orbital along the axis of Vzz holds 1.88 electrons, and the two across it 1.79 each on average. These counts move charge from anions to cations, so they compare only between sites with like neighbours, and to about 0.03 electron. In our tests an imbalance of under 0.2 electron followed the gradient poorly.", "The remaining notes are on the crystal's structure and ground state.", "The crystal's relaxation moved far from the starting structure."]}, "run_times": {"this_property": ["r²SCAN+rVV10 single point with electric field gradients (12 atoms, 144 k-points): 13 s on 16 vCPUs (Intel Xeon).", "r²SCAN+rVV10 single point (12 atoms, 144 k-points): 17 s on 16 vCPUs (Intel Xeon).", "Together these used 8.0 vCPU-minutes."]}}